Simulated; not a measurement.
{"formula": "TlScF4", "space_group": "C2/c", "property": "vacancy", "of": {"defect": "Sc vacancy", "charge": 0}, "method": {"name": "r²SCAN supercell, relaxed in a fixed cell", "program": "dft", "known_error": "In 25 pure metals the vacancy's energy was 0.3 eV from the measured one on average and up to 1.1 eV off, and five vacancies other than O's in compounds with a gap were 0.2 to 1.1 eV too low; no alloy or metallic compound was checked, and of magnetic compounds only two oxides, whose O vacancies were 0.3 and 0.9 eV too high."}, "notes": ["Only the neutral defect was calculated, though in a crystal with a gap a charged one may cost less.", "The values leave out spin–orbit coupling.", "The remaining notes are on the crystal's structure and ground state.", "The gap of a halide in r²SCAN is typically 25 to 35% too narrow, by our tests.", "With spin–orbit coupling a gap in r²SCAN is usually too narrow, so it needn't be nearer the real one than the gap without."], "structure": {"cell": {"a": 13.614, "b": 5.314, "c": 5.691, "beta": 107.24}, "sites": [["Tl", "4e", 0, 0.2343, 0.25], ["Sc", "4c", 0.25, 0.25, 0], ["F", "8f", 0.1076, 0.3761, 0.9308], ["F", "8f", 0.2093, 0.0472, 0.6802]], "relaxed_in": "r²SCAN", "starting_structure": "a calculated one from the Alexandria database"}, "values": {"formation_energy_with_its_atom_put_in_its_element_eV": null, "element_as": null, "change_of_net_moment_muB": null}, "ground_state": {"method": "r²SCAN", "program": "dft", "energy_above_hull_meV_per_atom": 0, "magnetic_order": "none"}, "notes_on_the_results": {"notes": ["Its energy isn't settled. Of the 35 atoms over 5.0 Å away, it moves 2 by more than the 0.5 Å that is allowed. The largest such move is Tl's 0.90 Å, so the supercell may be too small for it, or the crystal unstable. In a supercell of 72 atoms that repeats every 10.9 Å, the calculation gave 13.73 eV for the vacancy, against hcp Sc (space group P6_3/mmc, ferromagnetic in r²SCAN, unlike the real metal; the moments lower that metal by about 40 meV per Sc atom). The cell's net moment changed by 1.00 μB. A lone vacancy's energy in this crystal may be very different, so nothing here counts as a value. A learned potential (PET-OMat) gave DFT its first guess. Seven further starting structures for DFT had a new bond between two of the vacancy's anions, or one anion moved into the empty site. One of the second kind gave the lowest form."]}, "run_times": {"this_property": ["The learned potential PET-OMat, relaxations of a supercell with a vacancy (71 atoms, 1 defect position): 2.2 min on 16 vCPUs (AMD EPYC).", "r²SCAN relaxation in a fixed cell, 21 runs (9 k-points): from 34 s (71 atoms, 9 steps) to 6.8 min (71 atoms, 33 steps) on 16 vCPUs, summing to 49 min.", "r²SCAN single point, 22 runs (71 atoms, spin-polarised): from 19 s (9 k-points) to 2.2 min (18 k-points) on 16 vCPUs, summing to 18 min.", "r²SCAN single point, 2 runs (12 atoms): 19 s (54 k-points) and 30 s (108 k-points) on 4 vCPUs (Intel Xeon).", "Together these used 19 vCPU-hours.", "Its runs, timed or not, include those on the perfect crystal, but not any shared ones behind its element's energy."]}}